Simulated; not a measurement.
{"formula": "Ba2Pd2Ag", "space_group": "C2/c", "property": "electric field gradients and quadrupole couplings", "method": {"name": "r²SCAN", "program": "our DFT code", "known_error": "In our tests on 74 crystals, 83 quadrupole couplings of various elements lay typically 10% from the measured ones, and within 25% four times in five, though small ones can be far off."}, "notes": ["The gradients are for atoms at rest. Vzz is the tensor's principal value of largest size. A coupling is the size of eQVzz/h, for the isotope's tabulated quadrupole moment Q (Stone, IAEA, INDC(NDS)-0833, 2021).", "The gradient at Pd is what is left of large parts that cancel. In our repeats of gradients over 0.3 × 10²¹ V/m² that passed our other checks, our DFT code's and VASP's sizes differed by over a quarter at 3 of 36 sites of Pd and 12 of 55 of Pt."], "caution": "Some of these results are doubtful; see the notes after them.", "values": {"sites": {"Ba": {"Vzz_1e21_V_per_m2": 9.5, "asymmetry": 0.43, "Vzz_axis": "at 67° to its shortest bond (to Pd)", "isotope": "137Ba", "quadrupole_coupling_size_MHz": 54.2, "highest_NQR_line_MHz": 27.9}, "Pd": {"Vzz_1e21_V_per_m2": 12.6, "asymmetry": 0.72, "isotope": "105Pd", "quadrupole_coupling_size_MHz": 202, "highest_NQR_line_MHz": 55.9}, "Ag": {"Vzz_1e21_V_per_m2": -11.3, "asymmetry": 0.02}}}, "structure": {"cell": {"a": 10.236, "b": 6.061, "c": 8.914, "beta": 104.13}, "sites": [["Ba", "8f", 0.15, 0.1438, 0.1521], ["Pd", "8f", 0.1308, 0.3675, 0.5041], ["Ag", "4e", 0, 0.639, 0.25]], "relaxed_in": "r²SCAN", "starting_structure": "a calculated one from the Alexandria database"}, "ground_state": {"method": "r²SCAN", "program": "our DFT code", "energy_above_hull_meV_per_atom": 16, "magnetic_order": "none"}, "notes_on_the_results": {"notes": ["At Pd and Ag, a coarser mesh of k-points may change the gradient by up to a quarter, or by 0.04 × 10²¹ V/m² where it is small."]}, "run_times": {"this_property": ["Our DFT code, r²SCAN single point with electric field gradients, 2 runs (10 atoms): 16 s (726 k-points) and 41 s (1,568 k-points) on 16 vCPUs (AMD EPYC)."]}}